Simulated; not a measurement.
{"formula": "C17H8Fe2O5", "space_group": "P-1", "property": "orbital make-up of the electronic states", "method": {"name": "r²SCAN+rVV10, with Löwdin's projections of the states", "program": "our DFT code", "known_error": "In our tests on 61 crystals, our DFT code and VASP agreed within 0.05 eV on a centre and 1 point on a share nine times in ten, but another choice of orbitals often changes a share by 10 to 60% of itself, and typically moves a centre by 0.1 eV, or by 0.3 for an early metal's d and 0.7 for a metal's p."}, "notes": ["Our DFT code projects the states on free atoms' orbitals, made orthogonal by Löwdin's method, and our own script averages over energy, so counts and shares are approximate.", "A shell's centre is the mean energy of the middle 80% of its filled states, over all its element's atoms, and its marks are the means around their 10% and 90% points. Its count includes its share of the bonds, so a formally empty shell has one too.", "Energies are from the valence-band top, and states are counted down to −12 eV. A shell may have gaps between its marks, so its centre is a mean and needn't be a level. Weight in a distant band can pull a mark far out, and the centre too.", "The shares of the highest filled and the lowest empty state are means over any states that are degenerate with them. Those within 0.3 eV can differ, since a flatter band nearby can outweigh that state.", "The rest of the states lies in shells that aren't named, such as most elements' outer s, or in no orbital, as between the atoms. Most metals' empty p shells aren't projected on, so their neighbours' counts and shares take in part of that weight.", "The remaining notes are on the crystal's structure and ground state.", "In a crystal of molecules, the gap in r²SCAN+rVV10 was typically 35 to 45% narrower than by G₀W₀ in our tests."], "caution": "Some of these results are doubtful; see the notes after them.", "structure": {"cell": {"a": 7.574, "b": 7.795, "c": 12.818, "alpha": 88.04, "beta": 79.06, "gamma": 69.14}, "sites": [["Fe", "2i", 0.1556, 0.1349, 0.2195], ["Fe", "2i", 0.1916, 0.6281, 0.6683], ["H", "2i", 0.0091, 0.8437, 0.252], ["H", "2i", 0.1533, 0.1724, -0.0047], ["H", "2i", 0.1428, 0.5141, 0.0413], ["H", "2i", 0.2036, 0.8686, 0.074], ["H", "2i", 0.3282, 0.909, 0.5816], ["H", "2i", 0.3696, 0.6907, 0.2158], ["H", "2i", 0.4103, 0.4241, 0.4036], ["H", "2i", 0.4555, 0.2847, 0.9632], ["C", "2i", 0.018, 0.0259, 0.7862], ["C", "2i", 0.0568, 0.1655, 0.0681], ["C", "2i", 0.0892, 0.9887, 0.1135], ["C", "2i", 0.0881, 0.3778, 0.2518], ["C", "2i", 0.1192, 0.6708, 0.5463], ["C", "2i", 0.1337, 0.6917, 0.9092], ["C", "2i", 0.1857, 0.8679, 0.7454], ["C", "2i", 0.2159, 0.5376, 0.964], ["C", "2i", 0.2463, 0.3924, 0.6524], ["C", "2i", 0.2452, 0.7125, 0.8117], ["C", "2i", 0.2381, 0.037, 0.3349], ["C", "2i", 0.327, 0.8232, 0.6492], ["C", "2i", 0.3879, 0.0942, 0.1542], ["C", "2i", 0.3968, 0.4044, 0.9177], ["C", "2i", 0.4194, 0.5781, 0.7614], ["C", "2i", 0.4648, 0.6443, 0.6564], ["C", "2i", 0.4969, 0.4169, 0.8181], ["O", "2i", 0.074, 0.6982, 0.4646], ["O", "2i", 0.133, 0.508, 0.245], ["O", "2i", 0.2854, 0.2368, 0.6413], ["O", "2i", 0.2965, 0.9746, 0.4096], ["O", "2i", 0.4562, 0.9339, 0.8905]], "relaxed_in": "r²SCAN+rVV10", "starting_structure": "a measured one from the Crystallography Open Database"}, "values": {"filled_shells": {"Fe 3d": {"electrons_per_atom": 6.8, "centre_eV": -1.95, "lower_mark_eV": -6.2, "upper_mark_eV": -0.4}, "H 1s": {"electrons_per_atom": 0.7, "centre_eV": -6.55, "lower_mark_eV": -10.2, "upper_mark_eV": -3.8}, "C 2p": {"electrons_per_atom": 2.6, "centre_eV": -5.61, "lower_mark_eV": -9.3, "upper_mark_eV": -1.9}, "O 2p": {"electrons_per_atom": 4.4, "centre_eV": -6.44, "lower_mark_eV": -9.2, "upper_mark_eV": -3.1}}, "shares_within_0.3_eV_of_the_valence_band_top_percent": {"C 2p": 42, "Fe 3d": 38, "O 2p": 13, "the rest": 7}, "shares_within_0.3_eV_of_the_conduction_band_bottom_percent": {"C 2p": 44, "Fe 3d": 36, "O 2p": 5, "the rest": 15}, "shares_of_the_highest_filled_state_percent": {"C 2p": 54, "Fe 3d": 33, "O 2p": 6, "the rest": 7}, "shares_of_the_lowest_empty_state_percent": {"C 2p": 46, "Fe 3d": 34, "O 2p": 4, "the rest": 15}}, "ground_state": {"method": "r²SCAN+rVV10", "program": "our DFT code", "energy_above_hull_meV_per_atom": 314, "magnetic_order": "none"}, "notes_on_the_results": {"notes": ["What a shell has below the lowest energy that is counted, as in the 2s bands of N, O and F, is left out, so its count can be short. That limit may run through a band here, so the marks and centres of H 1s may depend on it.", "The remaining notes are on the crystal's structure and ground state.", "Its volume ends 5% smaller than in the measured structure from which it began. The calculation leaves out thermal and zero-point expansion."]}, "run_times": {"this_property": ["Our DFT code, r²SCAN+rVV10 single point with density of states (64 atoms, 48 k-points, 320-point k-mesh for the density of states): 2.8 min on 16 vCPUs (AMD EPYC)."]}}